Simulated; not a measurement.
{"formula": "CuCl", "space_group": "F-43m", "property": "an insulator's onset of absorption, refractive index and limiting solar efficiency", "method": {"name": "an absorption spectrum, starting from the crystal as relaxed in r²SCAN", "program": "dft", "settings": {"gap": "own", "wavelength": 589, "thickness": 500}, "run_in": "r²SCAN", "by_quantity": ["optical gap: r²SCAN with independent particles and r²SCAN's gap, where absorption reaches 1 per μm", "birefringence: r²SCAN with independent particles and r²SCAN's gap, at long wavelengths; in size", "electronic permittivity: r²SCAN with independent particles and r²SCAN's gap", "refractive index: r²SCAN with independent particles and r²SCAN's gap, at long wavelengths"], "in_general": "Direct transitions are summed as independent particles, usually on r²SCAN's bands, and all are moved by one shift, to the chosen method's least direct gap. Excitons, local fields, phonons and spin–orbit coupling are left out. Abbe numbers are typically a quarter too high, and absorption near the edge is often only half the measured. The DFT code gives the shifted dielectric function and the gap's transitions, from few k-points, since it interpolates by k·p theory. Our own scripts work out the absorption, indices, Kane energy and a film's limiting efficiency under NREL's ASTM G173 spectrum."}, "structure": {"cell": {"a": 5.357}, "sites": [["Cu", "4a", 0, 0, 0], ["Cl", "4c", 0.25, 0.25, 0.25]], "relaxed_in": "r²SCAN", "starting_structure": "a measured one from the Crystallography Open Database"}, "values": {"photon_energy_at_which_absorption_reaches_1_per_μm_in_eV": 1.03, "height_of_the_onset_of_absorption_above_the_band_gap_in_eV": 0.06, "Kane_energy_of_the_transition_across_the_least_direct_gap_in_eV": 1.25, "spread_of_the_onset_of_absorption_between_polarisations_in_eV": 0, "absorption_coefficient_at_589_nm_in_per_μm": 2.94, "limiting_solar_efficiency_of_a_film_500_nm_thick_in_%": 27.1, "refractive_index_at_589_nm": 2.17, "refractive_index_at_589_nm_if_that_lies_below_the_direct_gap": null, "long-wave_refractive_index_by_independent_particles": 2.17, "electronic_permittivity_by_independent_particles": 4.71, "birefringence_at_589_nm": 0, "birefringence_at_589_nm_if_that_lies_below_the_direct_gap": null, "long-wave_birefringence_by_independent_particles": 0, "Abbe_number": null}, "notes_on_the_results": {"notes": ["Optical spectrum by independent particles, in the DFT code with r²SCAN, without excitons, local fields, phonons or spin–orbit coupling. The least direct gap is the same as in r²SCAN, 0.97 eV. That is also its band gap.", "The transition across r²SCAN's least direct gap, at Γ, is allowed: its Kane energy 2|p|²/m is 1.25 eV, as a mean over polarisations. That is summed over the 3 transitions within about 0.03 eV of the lowest.", "Averaged over polarisations, absorption reaches 1 per μm (10⁴ cm⁻¹) at 1.03 eV, which is 0.06 eV above the band gap of 0.97 eV, and 10 per μm at 3.90 eV. At 589 nm (2.10 eV) it is 2.9 per μm.", "Up to 8 eV, the mean ε₂ has peaks of 2.9 at 5.3 eV and 5.2 at 6.5 eV.", "With the ions held, the mean permittivity is 4.71 in the static limit, for a long-wave index of 2.17. At 589 nm the refractive index is 2.17. That photon's energy lies above the direct gap, so the index there is the real part of a complex one, and can change fast with the wavelength. The index rises by 0.0180 from 656 to 486 nm, for an Abbe number of 64.8, which doesn't count, since the crystal absorbs at or near those wavelengths.", "Sunlight (AM1.5G) offers 49.8 mA/cm² above the band gap of 0.97 eV, of which a film 500 nm thick on a mirror, with no reflection at its front, absorbs 43.3. With only the radiative loss of a perfect absorber with that gap, the film's efficiency would be 27.1%."]}, "run_times": {"this_calculation": ["r²SCAN single point with independent-particle optics, 2 runs (2 atoms, 9×9×9 k-mesh): 5 s (9 empty bands) and 5 s (1 k-point for the optics, 4 empty bands) on 4 vCPUs (Intel Xeon)."]}}